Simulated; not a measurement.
{"material": "Pd(001) on ZrSi(111) (FeB structure)", "family": "metal films on ceramics with which they would react", "design": {"metal": "Pd(001)", "substrate": "ZrSi(111)"}, "interface": "Pd(001) on ZrSi(111) (FeB structure)", "metal_structure": "fcc", "model": "A clean film on a clean face, at 0 K. It is strained to a common cell with at least six of its atoms to a layer, and never to a smaller one or a multiple of that, even where the two lattices match, so it usually meets the face at many different sites. The work of adhesion is the work to part them, or twice the metal's surface energy if that is less. The contact angle follows from it by the Young–Dupré equation.", "method": "r²SCAN+rVV10 with PAW at 450 eV, in the DFT code. The learned potential PET-MAD searched for the face's reconstruction and the film's placing, and DFT relaxed the lowest that it found, with the ceramic's lower half held and the film's outer layers rigid. There is no dipole correction. Each material's crystal and surface energy, and an insulator's band edges, were calculated once beforehand, and aren't among this design's timed runs.", "check_against_measurements": {"summary": "This method failed its check. On 45 pairs that would react, changes in the work of adhesion were 1.3 J/m² from those of liquid drops, mostly read at second hand, where 0.45 was allowed and predicting none gives 0.94. Under half of the large changes had the right sign. The drops' works were divided by 0.78, for temperature. A real drop lies on the products of its reaction, while this film lies on the unreacted crystal. The angle was not scored, and the height and any barrier are unchecked.", "properties": {}}, "work_of_adhesion_J_per_m2": 4.2, "work_to_part_J_per_m2": 4.56, "work_to_part_before_sides_relax_J_per_m2": 5.13, "work_to_part_by_PET_MAD_J_per_m2": 3.99, "given_back_as_sides_relax_J_per_m2": {"film": 0.37, "ceramic": 0.2}, "contact_angle_degrees": 0, "metal_surface_energy_J_per_m2": 2.1, "ceramic_surface_energy_mean_of_both_faces_J_per_m2": 2.1, "first_layer_above_highest_ceramic_atom_angstrom": 0.88, "first_layer_to_nearest_ceramic_atom": {"Pd–Si": {"least_angstrom": 2.28, "mean_angstrom": 2.39, "film_atoms": 13, "film_atoms_near_the_least": 12, "near_means_within_angstrom": 0.35}, "Pd–Zr": {"least_angstrom": 2.55, "mean_angstrom": 2.78, "film_atoms": 13, "film_atoms_near_the_least": 12, "near_means_within_angstrom": 0.35}}, "in_the_top_angstrom_of_a_cell_of_the_bare_face": "2 Si and 1 Zr", "area_angstrom2": 99.6, "film_principal_strains": [0.0655, -0.0502], "angle_as_laid_between_film_shortest_in_plane_bond_and_face_shortest_repeat_degrees": 23.8, "k_mesh": [4, 2, 1], "crystals": ["ZrSi is indexed in Pnma, with a = 6.993 Å, b = 3.785 Å, c = 5.306 Å, as DFT relaxed it. It started from the Materials Project's entry mp-893, which PET-MAD relaxed first."], "structure_relaxed_by_PET_MAD": {"cell_angstrom": [[-1.802, 6.264, 0.0], [-14.103, -6.264, 0.0], [0.0, 0.0, 25.975]], "elements": ["Si", "Si", "Zr", "Zr", "Si", "Si", "Zr", "Zr", "Zr", "Zr", "Si", "Si", "Zr", "Zr", "Si", "Si", "Si", "Si", "Zr", "Zr", "Si", "Si", "Zr", "Zr", "Zr", "Zr", "Si", "Si", "Zr", "Zr", "Si", "Si", "Si", "Si", "Zr", "Zr", "Si", "Si", "Zr", "Zr", "Zr", "Zr", "Si", "Si", "Zr", "Zr", "Si", "Si", "Pd", "Pd", "Pd", "Pd", "Pd", "Pd", "Pd", "Pd", "Pd", "Pd", "Pd", "Pd", "Pd", "Pd", "Pd", "Pd", "Pd", "Pd", "Pd", "Pd", "Pd", "Pd", "Pd", "Pd", "Pd", "Pd", "Pd", "Pd", "Pd", "Pd", "Pd", "Pd", "Pd", "Pd", "Pd", "Pd", "Pd", "Pd", "Pd", "Pd", "Pd", "Pd", "Pd", "Pd", "Pd", "Pd", "Pd", "Pd", "Pd", "Pd", "Pd", "Pd"], "positions_angstrom": [[-1.651, -0.516, 5.5], [-9.603, -0.516, 5.5], [-4.224, -0.009, 6.171], [-12.176, -0.009, 6.171], [-6.418, 1.533, 6.109], [-12.569, -4.731, 6.109], [-4.264, 3.359, 6.548], [-10.414, -2.905, 6.548], [-1.158, 1.9, 6.793], [-9.111, 1.9, 6.793], [-6.942, 3.77, 6.846], [-13.093, -2.494, 6.846], [-7.369, -0.874, 7.169], [-15.321, -0.874, 7.169], [-2.014, -0.578, 7.834], [-9.966, -0.578, 7.834], [-3.398, 1.418, 8.235], [-11.35, 1.418, 8.235], [-6.048, 1.721, 8.864], [-12.198, -4.543, 8.864], [-8.291, 3.289, 8.987], [-14.442, -2.975, 8.987], [-4.234, -1.149, 9.283], [-12.186, -1.149, 9.283], [-2.961, 3.742, 9.589], [-9.118, -2.499, 9.559], [-6.866, -0.735, 9.827], [-14.81, -0.729, 9.894], [-1.125, 0.854, 10.062], [-9.079, 0.883, 10.009], [-3.783, 1.125, 10.57], [-11.741, 1.252, 10.581], [-5.198, 3.075, 11.03], [-11.342, -3.076, 11.063], [-7.777, 3.47, 11.71], [-13.922, -2.758, 11.81], [-2.054, 5.074, 11.901], [-8.223, -1.154, 11.794], [-5.941, 0.455, 12.076], [-13.895, 0.632, 12.136], [-2.967, -0.842, 12.372], [-10.912, -0.644, 12.285], [-0.664, 1.059, 12.832], [-8.61, 1.026, 12.719], [-2.958, 2.48, 12.661], [-8.997, -3.564, 12.687], [-5.627, 2.793, 13.441], [-11.507, -3.013, 13.554], [-17.89, 0.327, 14.662], [-20.419, 0.932, 14.501], [-12.36, 1.329, 14.466], [-15.017, 2.039, 14.445], [-17.386, 3.026, 14.671], [-18.133, -2.385, 14.698], [-6.759, 4.562, 14.308], [-9.337, 4.831, 14.081], [-11.911, 4.858, 14.674], [-12.911, -1.296, 14.249], [-15.459, -0.662, 14.225], [-8.954, 7.621, 14.557], [-9.758, 1.399, 14.729], [-16.722, -1.456, 16.641], [-19.396, -0.944, 16.592], [-11.256, 0.214, 16.615], [-13.854, 0.683, 16.544], [-16.378, 1.361, 16.651], [-18.991, 1.907, 16.619], [-5.676, 2.444, 16.546], [-8.252, 2.991, 16.47], [-10.835, 3.178, 16.513], [-13.454, 3.483, 16.406], [-15.951, 4.246, 16.583], [-7.854, 5.792, 16.469], [-10.403, 6.097, 16.585], [-17.884, 0.147, 18.529], [-20.469, 0.629, 18.529], [-12.321, 2.074, 18.529], [-14.906, 2.556, 18.529], [-17.492, 3.038, 18.529], [-18.276, -2.744, 18.529], [-6.758, 4.002, 18.529], [-9.344, 4.484, 18.529], [-11.929, 4.966, 18.529], [-12.713, -0.817, 18.529], [-15.298, -0.335, 18.529], [-8.952, 7.375, 18.529], [-9.736, 1.592, 18.529], [-16.787, -1.539, 20.475], [-19.372, -1.058, 20.475], [-11.224, 0.388, 20.475], [-13.81, 0.87, 20.475], [-16.395, 1.352, 20.475], [-18.98, 1.834, 20.475], [-5.662, 2.315, 20.475], [-8.247, 2.797, 20.475], [-10.832, 3.279, 20.475], [-13.418, 3.761, 20.475], [-16.003, 4.243, 20.475], [-7.855, 5.688, 20.475], [-10.441, 6.17, 20.475]]}, "structure_relaxed_by_DFT": {"cell_angstrom": [[-1.802, 6.264, 0.0], [-14.103, -6.264, 0.0], [0.0, 0.0, 25.975]], "elements": ["Si", "Si", "Zr", "Zr", "Si", "Si", "Zr", "Zr", "Zr", "Zr", "Si", "Si", "Zr", "Zr", "Si", "Si", "Si", "Si", "Zr", "Zr", "Si", "Si", "Zr", "Zr", "Zr", "Zr", "Si", "Si", "Zr", "Zr", "Si", "Si", "Si", "Si", "Zr", "Zr", "Si", "Si", "Zr", "Zr", "Zr", "Zr", "Si", "Si", "Zr", "Zr", "Si", "Si", "Pd", "Pd", "Pd", "Pd", "Pd", "Pd", "Pd", "Pd", "Pd", "Pd", "Pd", "Pd", "Pd", "Pd", "Pd", "Pd", "Pd", "Pd", "Pd", "Pd", "Pd", "Pd", "Pd", "Pd", "Pd", "Pd", "Pd", "Pd", "Pd", "Pd", "Pd", "Pd", "Pd", "Pd", "Pd", "Pd", "Pd", "Pd", "Pd", "Pd", "Pd", "Pd", "Pd", "Pd", "Pd", "Pd", "Pd", "Pd", "Pd", "Pd", "Pd", "Pd"], "positions_angstrom": [[-1.651, -0.516, 5.5], [-9.603, -0.516, 5.5], [-4.224, -0.009, 6.171], [-12.176, -0.009, 6.171], [-6.418, 1.533, 6.109], [-12.569, -4.731, 6.109], [-4.264, 3.359, 6.548], [-10.414, -2.905, 6.548], [-1.158, 1.9, 6.793], [-9.111, 1.9, 6.793], [-6.942, 3.77, 6.846], [-13.093, -2.494, 6.846], [-7.369, -0.874, 7.169], [-15.321, -0.874, 7.169], [-2.014, -0.578, 7.834], [-9.966, -0.578, 7.834], [-3.398, 1.418, 8.235], [-11.35, 1.418, 8.235], [-6.048, 1.721, 8.864], [-12.198, -4.543, 8.864], [-8.291, 3.289, 8.987], [-14.442, -2.975, 8.987], [-4.234, -1.149, 9.283], [-12.186, -1.149, 9.283], [-2.96, 3.737, 9.58], [-9.116, -2.5, 9.555], [-6.862, -0.734, 9.825], [-14.809, -0.719, 9.886], [-1.139, 0.865, 10.055], [-9.082, 0.887, 10.011], [-3.805, 1.125, 10.579], [-11.747, 1.252, 10.582], [-5.218, 3.074, 11.037], [-11.36, -3.069, 11.067], [-7.806, 3.468, 11.709], [-13.944, -2.741, 11.804], [-2.093, 5.08, 11.847], [-8.254, -1.157, 11.789], [-5.972, 0.437, 12.079], [-13.902, 0.62, 12.114], [-2.998, -0.845, 12.382], [-10.938, -0.654, 12.282], [-0.677, 1.076, 12.811], [-8.632, 1.021, 12.718], [-2.963, 2.497, 12.655], [-9.016, -3.561, 12.686], [-5.658, 2.778, 13.438], [-11.535, -3.016, 13.589], [-17.888, 0.294, 14.65], [-20.423, 0.935, 14.481], [-12.363, 1.32, 14.44], [-15.036, 1.996, 14.441], [-17.416, 2.982, 14.695], [-18.175, -2.414, 14.714], [-6.781, 4.568, 14.287], [-9.37, 4.797, 14.069], [-11.95, 4.896, 14.677], [-12.93, -1.296, 14.251], [-15.489, -0.739, 14.1], [-8.961, 7.614, 14.55], [-9.766, 1.462, 14.734], [-16.734, -1.451, 16.608], [-19.415, -0.94, 16.575], [-11.257, 0.25, 16.605], [-13.852, 0.666, 16.531], [-16.374, 1.34, 16.64], [-18.996, 1.887, 16.609], [-5.69, 2.418, 16.546], [-8.258, 3.026, 16.432], [-10.844, 3.215, 16.503], [-13.465, 3.494, 16.4], [-15.973, 4.235, 16.568], [-7.866, 5.779, 16.46], [-10.407, 6.107, 16.562], [-17.887, 0.145, 18.494], [-20.472, 0.627, 18.494], [-12.324, 2.072, 18.494], [-14.91, 2.554, 18.494], [-17.495, 3.036, 18.494], [-18.279, -2.746, 18.494], [-6.762, 4.0, 18.494], [-9.347, 4.481, 18.494], [-11.932, 4.963, 18.494], [-12.716, -0.819, 18.494], [-15.302, -0.337, 18.494], [-8.955, 7.372, 18.494], [-9.739, 1.59, 18.494], [-16.79, -1.542, 20.439], [-19.376, -1.06, 20.439], [-11.227, 0.386, 20.439], [-13.813, 0.868, 20.439], [-16.398, 1.349, 20.439], [-18.984, 1.831, 20.439], [-5.665, 2.313, 20.439], [-8.25, 2.795, 20.439], [-10.836, 3.277, 20.439], [-13.421, 3.759, 20.439], [-16.006, 4.24, 20.439], [-7.858, 5.686, 20.439], [-10.444, 6.168, 20.439]]}, "work_of_adhesion_is_capped": "The calculated work to part is larger than the metal's own work of cohesion, so the work of adhesion is the latter. The work to part is the interface's, and a margin of under about 0.1 J/m² doesn't settle which would break first.", "notes_on_the_results": {"warnings": ["The ceramic's top, from which the height is taken, is at its highest Si, and 0.24 Å above the bare face's. Of the atoms in its outer 1 Å, 1 of 4 Si has risen by 0.24 Å. The rest have kept their heights within 0.1 Å.", "By PET-MAD's energies of known phases, these two would react, by 0.49 eV an atom. This is their contact before any new phase has grown."]}, "run_times": ["search of a film's placings with PET-MAD (100 atoms): 84 s on 16 vCPUs (Intel Xeon).", "r²SCAN+rVV10 relaxation of a slab, 5 runs (48 to 100 atoms): 97 to 785 s each on 16 vCPUs (AMD EPYC, Intel Xeon)."]}